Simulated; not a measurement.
{"formula": "ZrGa3", "space_group": "Pm-3m", "property": "plasma frequency and Fermi velocity", "method": {"name": "r²SCAN", "program": "The DFT code and BoltzTraP2 26.3.1", "known_error": "In our tests on 28 metals, its plasma frequencies missed the measured ones by 13% in the median and were mostly too high, most of all in the magnets Fe and FeSn, at 1.7 and 2.6 times the measured."}, "notes": ["BoltzTraP2 interpolated the bands from 280 irreducible k-points. The sums over the Fermi surface are at 300 K, without spin–orbit coupling. The plasma frequency is Drude's, unscreened. All electrons are taken to have one mean free path λ, which isn't calculated. Correlations that make electrons heavier are left out."], "caution": "The crystal's structure or ground state is in some doubt; see the notes after the results.", "values": {"plasma_frequency_eV": 7.67, "rms_fermi_velocity_1e5_m_per_s": 10.0, "resistivity_times_mean_free_path_1e-16_ohm_m2": 8.95}, "structure": {"cell": {"a": 4.09}, "sites": [["Zr", "1a", 0, 0, 0], ["Ga", "3c", 0, 0.5, 0.5]], "relaxed_in": "r²SCAN", "starting_structure": "a calculated one from the Alexandria database"}, "ground_state": {"method": "r²SCAN", "program": "dft", "energy_above_hull_meV_per_atom": 40, "magnetic_order": "none"}, "notes_on_the_results": {"notes": ["On their own k-mesh, these sums have 0.38 states per eV and atom at the Fermi level.", "The remaining notes are on the crystal's structure and ground state.", "The crystal lies 40 meV per atom above another structure of this formula, one from the Materials Project in space group I4/mmm."]}, "run_times": {"this_property": ["r²SCAN single point with band energies, 5 runs (4 atoms, 686 k-points): from 8 s (bands at 55 k-points) to 19 s (bands at 320 k-points) on 4 vCPUs, summing to 60 s.", "BoltzTraP2, band interpolation and Boltzmann transport, 3 runs (4 atoms, 3 bands): from 7 s (140 irreducible k-points) to 10 s (280 irreducible k-points) on 4 vCPUs (Intel Xeon), summing to 25 s.", "Together these used 5.7 vCPU-minutes."]}}